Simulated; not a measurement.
{"formula": "BaZr0.619Sn0.381O3", "space_group": "Pm-3m", "property": "random alloy", "of": {"alloy": "BaZr1-xSnxO3", "x": 0.381}, "method": {"name": "r²SCAN on a special quasirandom cell of 105 atoms, at 0 K and without the entropy of mixing; the gap is HSE06's without spin–orbit coupling, self-consistent on one k-point, plus what a dense mesh adds in the end members, and with degenerate band edges averaged", "program": "The DFT code, and icet 4.0 for the arrangement", "known_error": "In our tests on seven alloys with a gap and no moments, whose interaction parameters were between 0 and 0.25 eV, those lay 0.03 eV from measured or fitted values on average, usually above."}, "notes": ["The distances are means over each shared site's 6 nearest atoms.", "Our list of phases has no other structure of this formula, so none was compared."], "structure": {"cell": {"a": 4.176}, "sites": [["Ba", "1a", 0, 0, 0], [{"Zr": 0.619, "Sn": 0.381}, "1b", 0.5, 0.5, 0.5], ["O", "3c", 0, 0.5, 0.5]], "relaxed_in": "r²SCAN", "starting_structure": "one between the relaxed BaZrO3 and BaSnO3, both begun in the structure of BaZrO3, which is a measured one from the Crystallography Open Database"}, "values": {"band_gap_eV": null, "end_members_gaps_in_this_structure_eV": {"BaZrO3": 4.69, "BaSnO3": 2.51}, "mixing_energy_meV_per_atom": -13.8, "interaction_parameter_eV_per_shared_site": -0.293, "formation_energy_eV_per_atom": -3.178, "density_g_per_cm3": 6.54, "volume_Å3_per_atom": 14.57, "volume_above_vegards_law_percent": -0.1, "mean_nearest_neighbour_distances_Å": {"Zr–O": 2.1, "Sn–O": 2.07}}, "ground_state": {"method": "r²SCAN", "program": "dft", "energy_above_hull_meV_per_atom": 5}, "notes_on_the_results": {"notes": ["Its gap in HSE06 has no value. Taken as they stand, this cell's levels give 5.18 eV, but that is 1.3 eV above the line between the end members' gaps, and so small a cell probably lacks the clusters that would narrow it.", "Among measured and predicted phases the hull is of Ba2ZrSnO6 (Fm-3m) and BaZrO3 (Pm-3m), and lies 19 meV per atom below the end members in this structure, from which the mixing energy is taken.", "The structure is the supercell's average, in BaZrO3's symmetry, and the atoms lie up to 0.03 Å from its sites. A learned potential took the relaxation's first steps, and DFT finished it.", "The formation energy is relative to bcc Ba, ω-Zr (lower in r²SCAN than its usual form), grey Sn and O₂ molecules."]}, "run_times": {"this_property": ["r²SCAN single point, 6 runs (5 atoms): from 3 s (500 k-points) to 8 s (168 k-points) on 4 vCPUs (AMD EPYC), summing to 33 s.", "r²SCAN relaxation, 2 runs (5 atoms, 128 k-points, 4 steps): 3 to 6 s each on 4 vCPUs (AMD EPYC).", "r²SCAN relaxation (105 atoms, 2×2×2 k-mesh, 5 steps): 76 s on 16 vCPUs (AMD EPYC).", "r²SCAN single point with band energies, 6 runs (5 atoms): from 2 s (128 k-points, bands at 4 k-points) to 9 s (128 k-points, bands at 49 k-points) on 4 vCPUs, summing to 30 s.", "r²SCAN single point with band energies (105 atoms, 1 k-point, bands at 2 k-points): 20 s on 16 vCPUs (AMD EPYC).", "The learned potential PET-MAD, first guess at the structure, which DFT may not use (5 atoms): 15 s on 4 vCPUs (AMD EPYC).", "The learned potential PET-MAD, relaxations of the shaken end members, with the choice of their supercell (105 atoms): 60 s on 4 vCPUs (Intel Xeon).", "HSE06 single point with band energies, 4 runs (5 atoms, bands at 2 k-points): from 7 s (5×5×5 k-mesh) to 12 s (21 k-points) on 16 vCPUs (AMD EPYC), summing to 37 s.", "icet and the learned potential PET-MAD, search for a special quasirandom structure, and its relaxation to start DFT from (105 atoms): 35 s on 4 vCPUs (Intel Xeon).", "r²SCAN+SOC single point with band energies, 2 runs (5 atoms, 21 k-points, bands at 2 k-points): 6 to 8 s each on 4 vCPUs (AMD EPYC).", "r²SCAN+SOC single point with band energies (105 atoms, 1 k-point, bands at 2 k-points): 1.7 min on 16 vCPUs (AMD EPYC).", "HSE06 single point with unfolded bands (105 atoms, 1 k-point, bands at 2 k-points): 19 min on 16 vCPUs (AMD EPYC).", "Together these used 6.3 vCPU-hours.", "Its runs, timed or not, include those on its pure end members."]}}